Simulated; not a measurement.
{"property": "how strain changes a point defect's energies", "host": "bcc Mo", "formula": "Mo", "defect": "Ir on a site of Mo", "symbol": "Ir_Mo", "method": "Plane-wave PAW DFT, in a supercell of 128 sites with 6×6×6 k-points, Methfessel–Paxton smearing of 0.2 eV and the defect's own symmetry, at 0 K and without vibrations, dispersion or spin–orbit coupling. It started on that site and was rattled and relaxed, and no other site was searched. PBEsol relaxed the atoms to 0.005 eV/Å without strain, and to 0.01 at each strain of the series. r²SCAN and RPBE each moved the atoms again, without strain. Each method has its own lattice and elastic constants, and its cutoff's middle is 390 eV in PBEsol, 570 eV in r²SCAN and 390 eV in RPBE. Each relaxed cell was searched for lower electronic states of that symmetry. A strained one starts from the unstrained structure and magnetic order, so another form may come lower under strain. Dipoles come from the stress less the perfect supercell's, averaged over the defect's own symmetry.", "known_error": "On about 4×4×4 k-points the main method (PBEsol, or RPBE in Fe, Co and Ni) missed 63 measured volumes of solutes and vacancies in elemental metals by just over 25% of their mean size on average, with every clear sign right, which narrowly fails a mark that was set beforehand. It was worst in iron and for both vacancies that were checked, whose contractions came out about twice the measured ones. No compound was checked. The series' departures from straight lines depend on the k-mesh, and are unsure.", "definitions": "Strain and stress are positive in tension. The conventional cell's a lies along x and its b in the plane of x and y, and tensors are listed as xx, yy, zz, yz, xz and xy. The elastic dipole is minus the formation energy's slope in the strain, with the atoms' chemical potentials fixed. The relaxation volume is that energy's slope in the pressure, where 1 Å³ is 6.24 meV/GPa. It's the crystal's change of volume at a fixed number of sites. An atom's listed neighbours are only its nearest, and may leave out bonds that are over about a tenth longer. Under biaxial strain the crystal is a film on the named plane with a free face, and under uniaxial stress a bar along the named direction with free sides, both by linear elasticity.", "notes": [], "host_crystal": {"space_group": "Im-3m", "a_b_c_Å": {"PBEsol": [3.13, 3.13, 3.13], "r²SCAN": [3.151, 3.151, 3.151], "RPBE": [3.175, 3.175, 3.175]}, "volume_per_atom_Å3": {"PBEsol": 15.33, "r²SCAN": 15.64, "RPBE": 16.0}, "bulk_modulus_GPa": {"PBEsol": 280, "r²SCAN": 272, "RPBE": 249}, "elastic_constants_in_PBEsol_GPa": {"C11": 498, "C12": 171, "C44": 106}}, "structure_in_PBEsol": {"point_group_within_0.04_Å": "m-3m", "in_words": "One Ir has 8 Mo at 2.75 Å, and lies on a site of Mo, which in the perfect crystal has 8 neighbours at a mean 2.71 Å.", "nearest_atoms_Å": ["Ir 0.00 0.00 0.00", "Mo 1.59 1.59 -1.59", "Mo -1.59 -1.59 1.59", "Mo -1.59 -1.59 -1.59", "Mo -1.59 1.59 -1.59", "Mo 1.59 1.59 1.59", "Mo 1.59 -1.59 -1.59", "Mo 1.59 -1.59 1.59", "Mo -1.59 1.59 1.59"]}, "Bader_charges_and_volumes_in_PBEsol": "Ir -1.23 e and 18.9 Å³", "elastic_dipole_eV": {"PBEsol": [-2.3, -2.3, -2.3, 0.0, 0.0, 0.0], "r²SCAN": [-2.6, -2.6, -2.6, 0.0, 0.0, 0.0], "RPBE": [-2.0, -2.0, -2.0, 0.0, 0.0, 0.0]}, "relaxation_volume_Å3": {"PBEsol": -1.3, "r²SCAN": -1.5, "RPBE": -1.3}, "slopes_of_the_formation_energy": {"meV_per_%_of_biaxial_strain": {"(1 1 0)": {"PBEsol": 25, "r²SCAN": 29, "RPBE": 22}}, "meV_per_%_of_strain_under_uniaxial_stress": {"[1 0 0]": {"PBEsol": 11, "r²SCAN": 13, "RPBE": 10}}}, "agreement_of_the_methods": "Each of the defect's volumes and slopes has 3 methods. Of the 3 that aren't close to zero, they agree on every sign, and their range is a median 24% of the largest size.", "series_in_PBEsol": {"hydrostatic_pressure": {"volume_change_%": [-1.5, 0.0, 1.5], "pressure_GPa": [4.34, 0.0, -4.06], "defect": {"change_in_formation_energy_meV": [-34, 0, 34], "mean_distance_from_Ir_to_its_8_nearest_Mo_Å": [2.734, 2.748, 2.762]}}, "biaxial_strain_on_(1 1 0)": {"strain_%": [-2.0, -1.0, 0.0, 1.0, 2.0], "stress_GPa": [-10.17, -4.84, 0.0, 4.36, 8.28], "volume_change_per_unit_strain": 1.09, "defect": {"change_in_formation_energy_meV": [-48, -25, 0, 25, 47], "mean_distance_from_Ir_to_its_8_nearest_Mo_Å": [2.728, 2.738, 2.748, 2.758, 2.768]}}, "uniaxial_stress_along_[1 0 0]": {"strain_%": [-1.0, 0.0, 1.0], "stress_GPa": [-4.2, 0.0, 4.0], "volume_change_per_unit_strain": 0.49, "defect": {"change_in_formation_energy_meV": [-15, 0, 7], "mean_distance_from_Ir_to_its_8_nearest_Mo_Å": [2.744, 2.748, 2.752]}}}, "run_times": ["PBEsol relaxation, in the DFT code (128 atoms): 120 s on 32 vCPUs (AMD EPYC).", "PBEsol relaxation and search for lower states of the perfect supercell, in the DFT code (128 atoms): 113 s on 32 vCPUs (AMD EPYC).", "PBEsol relaxation and search for lower states, in the DFT code (128 atoms): 862 s on 32 vCPUs (AMD EPYC).", "PBEsol relaxations and searches for lower states under strain of the perfect supercell, in the DFT code, 3 runs (128 atoms): 189 to 1,262 s each on 32 vCPUs (AMD EPYC).", "PBEsol relaxations and searches for lower states under strain, in the DFT code, 3 runs (128 atoms): 1,280 to 3,244 s each on 32 vCPUs (AMD EPYC).", "r²SCAN relaxation and search for lower states of the perfect supercell, in the DFT code (128 atoms): 117 s on 32 vCPUs (AMD EPYC).", "r²SCAN relaxation and search for lower states, in the DFT code (128 atoms): 656 s on 32 vCPUs (AMD EPYC).", "RPBE relaxation and search for lower states of the perfect supercell, in the DFT code (128 atoms): 63 s on 32 vCPUs (AMD EPYC).", "RPBE relaxation and search for lower states, in the DFT code (128 atoms): 311 s on 32 vCPUs (AMD EPYC)."]}